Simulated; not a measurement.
{"formula": "Mo6AlSi", "space_group": "Pm-3", "property": "Bader charges", "method": {"name": "r²SCAN, with Bader's analysis of the density", "program": "our DFT code", "known_error": "In our tests on over 100 crystals, our DFT code's and VASP's mean charges of an element differed by 0.01 e in the median, and by about 0.3 e at most, in perchlorates, where our DFT code's match a calculation with all the electrons."}, "notes": ["A Bader charge is not an oxidation state: in a salt it's usually smaller, and in an alloy it also counts how the atoms share the space.", "Our own script averages the atoms' charges, and gives any maximum of the density on a bond between two like atoms of a non-metal or metalloid to those atoms.", "Electrons between the atoms, as in an electride, count as an atom's unless the density has a maximum there."], "values": {"mean_charges_e": {"Mo": -0.1, "Al": 1.23, "Si": -0.65}, "mean_basin_volumes_Å3": {"Mo": 16.0, "Al": 8.0, "Si": 14.9}}, "structure": {"cell": {"a": 4.916}, "sites": [["Mo", "6f", 0.2519, 0, 0.5], ["Al", "1a", 0, 0, 0], ["Si", "1b", 0.5, 0.5, 0.5]], "relaxed_in": "r²SCAN", "starting_structure": "a calculated one from the Materials Project"}, "ground_state": {"method": "r²SCAN", "program": "our DFT code", "energy_above_hull_meV_per_atom": 0, "magnetic_order": "none"}, "run_times": {"this_property": ["Our DFT code, r²SCAN single point with Bader charges (8 atoms, 686 k-points): 16 s on 4 vCPUs (AMD EPYC)."]}}